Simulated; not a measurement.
{"formula": "Ba3Ga2ZrO8", "space_group": "P-3m1", "property": "infrared spectrum", "method": {"name": "r²SCAN, from the harmonic vibrations at Γ and the Born charges", "program": "dft", "known_error": "In our tests of r²SCAN on 200 measured infrared and Raman lines of 41 crystals, half of the frequencies were within 1.6% and nine in ten within 7%, soft ones worst, but no intensity was compared with a measurement."}, "notes": ["By symmetry, the optical modes are 5A1g + 6Eg, seen in Raman spectra alone; 6A2u + 7Eu, seen in infrared spectra alone; and A1u + A2g, seen in neither.", "Only a few kinds of bond are examined in naming a mode's motion, so it may also stretch others.", "The lines are at their harmonic, transverse frequencies, and a negative one is imaginary. Stability away from Γ wasn't calculated. Intensities are areas, averaged over directions and for a mole of the formula as it's written. A relative one has the largest as 100, and is null where symmetry forbids the line. Brackets give the direction of the field that is absorbed. Only the main shares of the kinetic energy are given.", "The remaining notes are on the crystal's structure and ground state.", "The gap in r²SCAN is typically 20 to 30% too narrow, by our tests."], "caution": "Some of these results are doubtful; see the notes after them.", "structure": {"cell": {"a": 5.83, "c": 7.465}, "sites": [["Ba", "1a", 0, 0, 0], ["Ba", "2d", "1/3", "2/3", 0.3352], ["Ga", "2d", "1/3", "2/3", 0.7774], ["Zr", "1b", 0, 0, 0.5], ["O", "2d", "1/3", "2/3", 0.0143], ["O", "6i", 0.1661, 0.8339, 0.6682]], "relaxed_in": "r²SCAN", "starting_structure": "a calculated one from the Alexandria database"}, "values": {"infrared_active_lines": 13, "strongest_line_cm-1": null, "as_calculated_for_the_unstable_structure": {"strongest_line_cm-1": 577, "its_intensity_km_per_mol": 3238, "total_intensity_km_per_mol": 12029, "highest_polar_longitudinal_frequency_cm-1": 821, "lines": [{"frequency_cm-1": -95, "symmetry": "Eu (⊥ c)", "relative_intensity": 26, "raman_active": false, "kinetic_energy": "O 67%, Ba 32%"}, {"frequency_cm-1": 84, "symmetry": "A2u (∥ c)", "relative_intensity": 7, "raman_active": false, "kinetic_energy": "Ba 88%"}, {"frequency_cm-1": 88, "symmetry": "Eu (⊥ c)", "relative_intensity": 5, "raman_active": false, "kinetic_energy": "Ba 66%, O 28%"}, {"frequency_cm-1": 91, "symmetry": "Eg", "relative_intensity": null, "raman_active": true, "kinetic_energy": "Ba 45%, O 44%"}, {"frequency_cm-1": 98, "symmetry": "A1g", "relative_intensity": null, "raman_active": true, "kinetic_energy": "Ba 84%"}, {"frequency_cm-1": 116, "symmetry": "Eg", "relative_intensity": null, "raman_active": true, "kinetic_energy": "Ba 53%, O 46%"}, {"frequency_cm-1": 130, "symmetry": "A2g", "relative_intensity": null, "raman_active": false, "kinetic_energy": "O 100%", "motion": "turns GaO₄ groups"}, {"frequency_cm-1": 134, "symmetry": "Eu (⊥ c)", "relative_intensity": 11, "raman_active": false, "kinetic_energy": "Ba 46%, O 25%, Ga 18%"}, {"frequency_cm-1": 148, "symmetry": "A2u (∥ c)", "relative_intensity": 12, "raman_active": false, "kinetic_energy": "Ba 48%, Zr 24%, O 22%"}, {"frequency_cm-1": 171, "symmetry": "Eg", "relative_intensity": null, "raman_active": true, "kinetic_energy": "O 64%, Ga 35%", "motion": "shifts GaO₄ groups"}, {"frequency_cm-1": 193, "symmetry": "A1u", "relative_intensity": null, "raman_active": false, "kinetic_energy": "O 100%", "motion": "turns GaO₄ groups"}, {"frequency_cm-1": 242, "symmetry": "Eu (⊥ c)", "relative_intensity": 28, "raman_active": false, "kinetic_energy": "O 75%, Zr 23%"}, {"frequency_cm-1": 245, "symmetry": "A1g", "relative_intensity": null, "raman_active": true, "kinetic_energy": "Ga 61%, O 26%", "motion": "shifts GaO₄ groups"}, {"frequency_cm-1": 281, "symmetry": "Eg", "relative_intensity": null, "raman_active": true, "kinetic_energy": "O 56%, Ga 44%", "motion": "bends GaO₄ groups"}, {"frequency_cm-1": 282, "symmetry": "Eu (⊥ c)", "relative_intensity": 66, "raman_active": false, "kinetic_energy": "O 84%", "motion": "bends GaO₄ groups"}, {"frequency_cm-1": 284, "symmetry": "A2u (∥ c)", "relative_intensity": 0, "raman_active": false, "kinetic_energy": "Ga 49%, Zr 34%"}, {"frequency_cm-1": 296, "symmetry": "Eu (⊥ c)", "relative_intensity": 0, "raman_active": false, "kinetic_energy": "Ga 47%, Zr 42%"}, {"frequency_cm-1": 319, "symmetry": "A2u (∥ c)", "relative_intensity": 46, "raman_active": false, "kinetic_energy": "O 61%, Zr 27%", "motion": "bends GaO₄ groups"}, {"frequency_cm-1": 341, "symmetry": "Eg", "relative_intensity": null, "raman_active": true, "kinetic_energy": "O 95%", "motion": "bends GaO₄ groups"}, {"frequency_cm-1": 394, "symmetry": "A1g", "relative_intensity": null, "raman_active": true, "kinetic_energy": "O 85%", "motion": "bends GaO₄ groups"}, {"frequency_cm-1": 577, "symmetry": "Eu (⊥ c)", "relative_intensity": 100, "raman_active": false, "kinetic_energy": "O 94%", "motion": "stretches Ga–O antisymmetrically"}, {"frequency_cm-1": 608, "symmetry": "Eg", "relative_intensity": null, "raman_active": true, "kinetic_energy": "O 95%", "motion": "stretches Ga–O antisymmetrically"}, {"frequency_cm-1": 688, "symmetry": "A2u (∥ c)", "relative_intensity": 60, "raman_active": false, "kinetic_energy": "O 90%", "motion": "stretches Ga–O"}, {"frequency_cm-1": 740, "symmetry": "A1g", "relative_intensity": null, "raman_active": true, "kinetic_energy": "O 87%", "motion": "stretches Ga–O antisymmetrically"}, {"frequency_cm-1": 779, "symmetry": "A2u (∥ c)", "relative_intensity": 9, "raman_active": false, "kinetic_energy": "O 93%", "motion": "stretches Ga–O"}, {"frequency_cm-1": 804, "symmetry": "A1g", "relative_intensity": null, "raman_active": true, "kinetic_energy": "O 99%", "motion": "stretches Ga–O symmetrically"}]}}, "ground_state": {"method": "r²SCAN", "program": "dft", "energy_above_hull_meV_per_atom": 44, "magnetic_order": "none"}, "notes_on_the_results": {"notes": ["No line or strength counts as a value, since the structure is unstable.", "The Born charges, as means over directions and each element's atoms, are 2.72 for Ba, 3.02 for Ga, 5.40 for Zr and −2.45 for O. A line's dipole needn't follow from the mean Born charges, since their principal values run from −3.75 to −1.69 for O.", "An imaginary frequency means that in r²SCAN the crystal would distort along that vibration. Moving the atoms along the vibration at 95i cm⁻¹ would lower the space group to Cm or C2, or further, depending on how its components are combined."]}, "run_times": {"this_property": ["r²SCAN DFPT Γ-point phonons, permittivity and Born charges with their ground state (14 atoms, 48 k-points, further k-points of its own for the field's response): 32 s on 16 vCPUs (Intel Xeon)."]}}